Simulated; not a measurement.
{"formula": "SrWO4", "space_group": "I4_1/a", "property": "an insulator's gap by self-consistent GW, with excitons in the screening", "method": {"name": "QSGW with the vertex, starting from the crystal as relaxed in r²SCAN", "program": "VASP 6.6.1; our DFT code", "as_run": ["QSGW with the vertex, by VASP on top of our DFT code's G₀W₀, on the structure that r²SCAN relaxed in our DFT code, without spin–orbit coupling or phonons. Starting from HSE06, the levels and orbitals are iterated in both G and the screening, first plainly and then with the attraction between electrons and holes in the screening."], "by_quantity": ["band gap, least direct gap: QSGW with the vertex"], "in_general": "Quasiparticle self-consistent GW, with a vertex that adds the attraction between electrons and holes to its screening, and so removes most of plain QSGW's excess. A like method missed measured gaps by 0.3 eV on average over 101 crystals (Großmann and colleagues, 2025). Spin–orbit coupling and phonons, which both narrow gaps, are left out. Our DFT code calculates the first step and VASP the further cycles. Our own scripts extrapolate the first step in plane waves and k-points, add the cycles' change, corrected for their coarse mesh, and interpolate onto denser bands.", "caveats": ["The vertex's step is from 8 k-points, with 38 filled bands and 32 empty ones. The numerical error is about ±0.32 eV, its largest part from the vertex's bands and cycles."]}, "notes": ["QSGW with the vertex, by VASP on top of our DFT code's G₀W₀, on the structure that r²SCAN relaxed in our DFT code, without spin–orbit coupling or phonons. Starting from HSE06, the levels and orbitals are iterated in both G and the screening, first plainly and then with the attraction between electrons and holes in the screening.", "The attraction between electrons and holes makes the electrons screen more strongly, and that is what narrows the gap."], "values": {"band_gap_by_QSGW_with_the_vertex_in_eV": 7.77, "least_direct_gap_by_QSGW_with_the_vertex_in_eV": 7.77}, "structure": {"origin_choice": 2, "cell": {"a": 5.431, "c": 11.93}, "sites": [["Sr", "4a", 0, 0.25, 0.125], ["W", "4b", 0, 0.25, 0.625], ["O", "16f", 0.1411, 0.015, 0.7076]], "relaxed_in": "r²SCAN", "starting_structure": "a calculated one from the Materials Project"}, "notes_on_the_results": {"notes": ["Band gap by QSGW with the vertex: 7.77 eV, direct, at Γ. Other k-points, in another valley or along a flat band, lie so near an edge in energy that whether the gap is direct is too close to tell. Taken at face value, the valence band is 0.02 eV lower at a point near k = (0, 0, 0.5) than at Γ, and the conduction band is 0.02 eV higher at a point near k = (0, 0, 0.5) than at Γ. Here k is in the reciprocal axes of the conventional cell.", "Between the two edge states HSE06 gives a gap of 6.07 eV, one step of GW from it gives 7.40, QSGW gives 8.24 and QSGW with the vertex gives 7.77.", "Spin–orbit coupling narrows r²SCAN's gap by 0.05 eV, which isn't included."], "on_the_method": {"uncertainty_of_the_calculation": {"band gap": "0.32 eV"}}}, "run_times": {"this_calculation": ["Our DFT code, G₀W₀@HSE06 quasiparticle energies with their ground state (12 atoms, 16 k-points, 448 bands, 100 eV screening cutoff): 79 s on 4 vCPUs (Intel Xeon).", "Our DFT code, G₀W₀@HSE06 quasiparticle energies with their ground state (12 atoms, 32 k-points, 448 bands, 100 eV screening cutoff): 19 s on 16 vCPUs (AMD EPYC).", "Our DFT code, G₀W₀@r²SCAN quasiparticle energies with their ground state, 3 runs (12 atoms, 4 k-points): from 15 s (448 bands, 100 eV screening cutoff) to 55 s (909 bands, 165 eV screening cutoff) on 4 vCPUs (Intel Xeon), summing to 99 s.", "Our DFT code, G₀W₀@r²SCAN quasiparticle energies with their ground state (12 atoms, 4 k-points, 1,737 bands, 260 eV screening cutoff): 23 s on 16 vCPUs (Intel Xeon).", "Our DFT code, r²SCAN single point with band energies (12 atoms, 75 k-points, bands at 5 k-points): 11 s on 4 vCPUs (Intel Xeon).", "Our DFT code, r²SCAN+SOC single point with band energies (12 atoms, 75 k-points, with a search for the band edges over many further k-points): 35 s on 16 vCPUs (Intel Xeon)."]}}